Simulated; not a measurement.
{"formula": "CuScSe2", "space_group": "Pnma", "property": "refractive index and optical absorption", "method": {"name": "r²SCAN by independent particles, moved to HSE06's gap, without excitons, local fields, phonons or spin–orbit coupling", "program": "dft", "known_error": "In our tests on 54 crystals with direct gaps over 1.2 eV, it missed the refractive index measured below the gap by 3% on average, while Abbe numbers were about a quarter too high, and absorption near the edge was often only half the measured."}, "notes": ["The onsets share the error of HSE06's gap. In our tests on 80 compounds of Cu or Ag, HSE06 missed the measured gap by 0.35 eV on average, and was usually too narrow.", "The remaining notes are on the crystal's structure and ground state.", "r²SCAN puts Cu's and Ag's filled d levels too high, so such a compound's gap is typically 0.6 to 1.1 eV too narrow, and can close."], "caution": "Some of these results are doubtful; see the notes after them.", "structure": {"cell": {"a": 13.348, "b": 3.917, "c": 6.36}, "sites": [["Cu", "4c", 0.0486, 0.25, 0.1192], ["Sc", "4c", 0.369, 0.25, 0.9808], ["Se", "4c", 0.045, 0.25, 0.7357], ["Se", "4c", 0.2131, 0.25, 0.2639]], "relaxed_in": "r²SCAN", "starting_structure": "a calculated one from the Alexandria database"}, "values": {"refractive_index_at_long_wavelengths": 3.01, "electronic_permittivity": 9.05, "refractive_index_at_589_nm": 3.74, "refractive_index_at_589_nm_by_polarisation": {"along a": 3.54, "along b": 3.85, "along c": 3.83}, "birefringence_at_long_wavelengths": 0.146, "birefringence_at_589_nm": 0.317, "abbe_number": null, "onset_of_direct_absorption_at_1_per_μm_eV": 2.13, "onset_above_band_gap_eV": 0.36, "onset_of_direct_absorption_at_10_per_μm_eV": 2.41, "direct_absorption_at_589_nm_per_μm": 0.45, "efficiency_of_an_ideal_solar_cell_0.5_μm_thick_by_direct_absorption_percent": 16.2}, "ground_state": {"method": "r²SCAN", "program": "dft", "energy_above_hull_meV_per_atom": 10, "magnetic_order": "none"}, "notes_on_the_results": {"notes": ["Every transition is moved up by 0.64 eV, which makes the least direct gap 1.93 eV, as in HSE06. The band gap in HSE06 is 1.77 eV, and without phonons nothing is absorbed between the two.", "The transition across r²SCAN's least direct gap, at Γ, is forbidden or nearly so: its Kane energy 2|p|²/m is under 0.01 eV. The first transition at that point whose mean Kane energy is 1 eV or more lies 0.19 eV higher.", "The polarisations' onsets lie close together: their spread, from where one reaches 1 per μm to where all do, is 0.04 eV.", "Up to 9 eV, the mean ε₂, smoothed by 0.1 eV, has a peak of 13 at 2.8 eV.", "Light of 589 nm lies above the direct gap, so the index there is the real part of a complex one, which we haven't tested and which can change fast with the wavelength. The mean index rises by 1.0422 from 656 to 486 nm, for an Abbe number of 2.6, which doesn't count, since the crystal absorbs at or near those wavelengths.", "Sunlight (AM1.5G) offers 20.5 mA/cm² above the band gap of 1.77 eV, of which a film 500 nm thick on a mirror, with no reflection at its front, absorbs 12.1 by direct transitions. With only the radiative loss of a perfect absorber with that gap, a film's efficiency would be 16.2%.", "Spin–orbit coupling, which is left out, narrows the band gap by 0.07 eV, and may move the onsets by as much.", "The remaining notes are on the crystal's structure and ground state.", "The crystal lies 10 meV per atom above another structure of this formula, one from the Materials Project in space group C2/m."]}, "run_times": {"this_property": ["HSE06 single point with band energies (16 atoms, 64 k-points, bands at 2 k-points): 55 s on 16 vCPUs (AMD EPYC).", "r²SCAN single point with independent-particle optics (16 atoms, 60 k-points, 30-point k-mesh for the optics, 208 bands, k·p interpolation between the k-points): 4.8 min on 4 vCPUs (Intel Xeon).", "r²SCAN single point with independent-particle optics (16 atoms, 60 k-points, 1 k-point for the optics, 43 empty bands): 65 s on 4 vCPUs (Intel Xeon).", "Together these used 38 vCPU-minutes."]}}